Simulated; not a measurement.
{"series": "O going under Ir(111)", "what_changes": "the coverage", "about": "These values are gathered from the members' own records, and the series may have further members that aren't given here. A pair of members is compared in the methods that have both. The methods disagree on it if two put it in opposite orders, each by more than any stated margin, and it's otherwise too close to tell if one is within that margin. Signs are counted likewise. A percentage is null where the mean size is within the margin. Agreement between methods doesn't show that they're right.", "quantities": [{"quantity": "the shallow state's energy over that on the face, in eV", "methods_and_checks": ["Plane-wave PAW DFT in VASP 6.6.1, with its usual datasets at 450 eV. rev-vdW-DF2 made the structures, from the proposals of the learned potential PET-MAD. RPBE, BEEF-vdW and r²SCAN+rVV10 are single points on those, with all lengths scaled to each one's own lattice. The face is an ideal one, in a small cell with no other defect, and energies are electronic unless they say otherwise. The shallow zone is the first 2 to 3 Å under the face, and the deep one the next as many. The values are for one atom going under, while any others stay on the face. Our check against measurements, mostly quoted ones, had only lone atoms in pure metals, with no halogen and only two on a lattice site. It added the interstitials' zero-point energies. For the deepest H's energy against the enthalpy of solution in the bulk, in 14 cases (H), rev-vdW-DF2 was off by a mean 0.11 eV (24% of their mean size), and by 21% in the changes between them, which met our mark. The first figure is 42% in RPBE, 52% in BEEF-vdW and 23% in r²SCAN+rVV10. For the face's state against the deepest, beside the enthalpy of segregation, in 15 cases (C, S, Si and H), rev-vdW-DF2 was off by a mean 0.29 eV (23% of their mean size), and by 56% in the changes between them, which missed our mark. The first figure is 25% in RPBE, 25% in BEEF-vdW and 30% in r²SCAN+rVV10. Those on a lattice site were off by 0.70 eV (50%) and 0.75 eV (79%), against measurements that we had marked beforehand as weak. For the barriers against measured ones, most of which are of diffusion in the bulk and were set beside the inner hop's, in 15 cases (C, H, N and O), rev-vdW-DF2 was off by a mean 0.24 eV (18% of their mean size), and by 34% in the changes between them, which missed our mark. The first figure is 17% in RPBE, 19% in BEEF-vdW and 19% in r²SCAN+rVV10."], "members": [{"member": "1.7 on each nm²", "note": "The top before the deep state is 0.03 eV lower with spin in rev-vdW-DF2, with a moment of 0.9 μB. Every method's energy includes that gain, and the structure wasn't relaxed with it.", "rev-vdW-DF2": 2.96, "RPBE": 2.99, "BEEF-vdW": 2.89, "r²SCAN+rVV10": 2.96}, {"member": "5.2 on each nm²", "note": "The top before the shallow state is mainly a motion of other atoms than the one that goes in, so its prefactors are rough.", "rev-vdW-DF2": 2.84, "RPBE": 2.87, "BEEF-vdW": 2.75, "r²SCAN+rVV10": 2.78}, {"member": "10.3 on each nm²", "rev-vdW-DF2": 2.12, "RPBE": 2.03, "BEEF-vdW": 1.96, "r²SCAN+rVV10": 2.06}, {"member": "15.5 on each nm²", "note": "The state on the face isn't the lowest that was found. A structure with one of the film's atoms moved by over 1.5 Å lies 0.69 eV lower, in rev-vdW-DF2 on the structures' mesh, and such structures weren't sought for themselves. The shallow state isn't the lowest that was found. A structure with one of the film's atoms moved by over 1.5 Å lies 0.55 eV lower, in rev-vdW-DF2 on the structures' mesh, and such structures weren't sought for themselves. The top before the deep state may be too high, as another route couldn't be settled in DFT. The search hadn't ended after 170 DFT calculations.", "rev-vdW-DF2": 1.23, "RPBE": 1.24, "BEEF-vdW": 1.22, "r²SCAN+rVV10": 1.15}], "agreement": {"margin": 0.05, "all methods": {"on_each_member's_sign": {"agree": 4, "disagree": 0}, "on_each_pair's_order": {"agree": 6, "disagree": 0}}, "RPBE against rev-vdW-DF2": {"on_each_member's_sign": {"agree": 4, "disagree": 0}, "on_each_pair's_order": {"agree": 6, "disagree": 0}, "mean_difference": -0.005, "mean_absolute_difference_as_percent_of_the_mean_size": 1.7, "mean_absolute_difference_in_changes_between_members_as_percent_of_their_mean_size": 6.4}, "BEEF-vdW against rev-vdW-DF2": {"on_each_member's_sign": {"agree": 4, "disagree": 0}, "on_each_pair's_order": {"agree": 6, "disagree": 0}, "mean_difference": -0.0825, "mean_absolute_difference_as_percent_of_the_mean_size": 3.6, "mean_absolute_difference_in_changes_between_members_as_percent_of_their_mean_size": 8.0}, "r²SCAN+rVV10 against rev-vdW-DF2": {"on_each_member's_sign": {"agree": 4, "disagree": 0}, "on_each_pair's_order": {"agree": 6, "disagree": 0}, "mean_difference": -0.05, "mean_absolute_difference_as_percent_of_the_mean_size": 2.2, "mean_absolute_difference_in_changes_between_members_as_percent_of_their_mean_size": 4.1}}}, {"quantity": "the deep state's energy over that on the face, in eV", "methods_and_checks": ["Plane-wave PAW DFT in VASP 6.6.1, with its usual datasets at 450 eV. rev-vdW-DF2 made the structures, from the proposals of the learned potential PET-MAD. RPBE, BEEF-vdW and r²SCAN+rVV10 are single points on those, with all lengths scaled to each one's own lattice. The face is an ideal one, in a small cell with no other defect, and energies are electronic unless they say otherwise. The shallow zone is the first 2 to 3 Å under the face, and the deep one the next as many. The values are for one atom going under, while any others stay on the face. Our check against measurements, mostly quoted ones, had only lone atoms in pure metals, with no halogen and only two on a lattice site. It added the interstitials' zero-point energies. For the deepest H's energy against the enthalpy of solution in the bulk, in 14 cases (H), rev-vdW-DF2 was off by a mean 0.11 eV (24% of their mean size), and by 21% in the changes between them, which met our mark. The first figure is 42% in RPBE, 52% in BEEF-vdW and 23% in r²SCAN+rVV10. For the face's state against the deepest, beside the enthalpy of segregation, in 15 cases (C, S, Si and H), rev-vdW-DF2 was off by a mean 0.29 eV (23% of their mean size), and by 56% in the changes between them, which missed our mark. The first figure is 25% in RPBE, 25% in BEEF-vdW and 30% in r²SCAN+rVV10. Those on a lattice site were off by 0.70 eV (50%) and 0.75 eV (79%), against measurements that we had marked beforehand as weak. For the barriers against measured ones, most of which are of diffusion in the bulk and were set beside the inner hop's, in 15 cases (C, H, N and O), rev-vdW-DF2 was off by a mean 0.24 eV (18% of their mean size), and by 34% in the changes between them, which missed our mark. The first figure is 17% in RPBE, 19% in BEEF-vdW and 19% in r²SCAN+rVV10."], "members": [{"member": "1.7 on each nm²", "note": "The top before the deep state is 0.03 eV lower with spin in rev-vdW-DF2, with a moment of 0.9 μB. Every method's energy includes that gain, and the structure wasn't relaxed with it.", "rev-vdW-DF2": 4.05, "RPBE": 4.1, "BEEF-vdW": 4.0, "r²SCAN+rVV10": 4.09}, {"member": "5.2 on each nm²", "note": "The top before the shallow state is mainly a motion of other atoms than the one that goes in, so its prefactors are rough.", "rev-vdW-DF2": 3.79, "RPBE": 3.83, "BEEF-vdW": 3.72, "r²SCAN+rVV10": 3.77}, {"member": "10.3 on each nm²", "rev-vdW-DF2": 3.08, "RPBE": 3.06, "BEEF-vdW": 2.99, "r²SCAN+rVV10": 3.05}, {"member": "15.5 on each nm²", "note": "The state on the face isn't the lowest that was found. A structure with one of the film's atoms moved by over 1.5 Å lies 0.69 eV lower, in rev-vdW-DF2 on the structures' mesh, and such structures weren't sought for themselves. The shallow state isn't the lowest that was found. A structure with one of the film's atoms moved by over 1.5 Å lies 0.55 eV lower, in rev-vdW-DF2 on the structures' mesh, and such structures weren't sought for themselves. The top before the deep state may be too high, as another route couldn't be settled in DFT. The search hadn't ended after 170 DFT calculations.", "rev-vdW-DF2": 2.01, "RPBE": 1.99, "BEEF-vdW": 2.02, "r²SCAN+rVV10": 1.99}], "agreement": {"margin": 0.05, "all methods": {"on_each_member's_sign": {"agree": 4, "disagree": 0}, "on_each_pair's_order": {"agree": 6, "disagree": 0}}, "RPBE against rev-vdW-DF2": {"on_each_member's_sign": {"agree": 4, "disagree": 0}, "on_each_pair's_order": {"agree": 6, "disagree": 0}, "mean_difference": 0.0125, "mean_absolute_difference_as_percent_of_the_mean_size": 1.0, "mean_absolute_difference_in_changes_between_members_as_percent_of_their_mean_size": 4.0}, "BEEF-vdW against rev-vdW-DF2": {"on_each_member's_sign": {"agree": 4, "disagree": 0}, "on_each_pair's_order": {"agree": 6, "disagree": 0}, "mean_difference": -0.05, "mean_absolute_difference_as_percent_of_the_mean_size": 1.7, "mean_absolute_difference_in_changes_between_members_as_percent_of_their_mean_size": 4.7}, "r²SCAN+rVV10 against rev-vdW-DF2": {"on_each_member's_sign": {"agree": 4, "disagree": 0}, "on_each_pair's_order": {"agree": 6, "disagree": 0}, "mean_difference": -0.0075, "mean_absolute_difference_as_percent_of_the_mean_size": 0.9, "mean_absolute_difference_in_changes_between_members_as_percent_of_their_mean_size": 3.1}}}, {"quantity": "the barrier from the face to the shallow state, in eV", "methods_and_checks": ["Plane-wave PAW DFT in VASP 6.6.1, with its usual datasets at 450 eV. rev-vdW-DF2 made the structures, from the proposals of the learned potential PET-MAD. RPBE, BEEF-vdW and r²SCAN+rVV10 are single points on those, with all lengths scaled to each one's own lattice. The face is an ideal one, in a small cell with no other defect, and energies are electronic unless they say otherwise. The shallow zone is the first 2 to 3 Å under the face, and the deep one the next as many. The values are for one atom going under, while any others stay on the face. Our check against measurements, mostly quoted ones, had only lone atoms in pure metals, with no halogen and only two on a lattice site. It added the interstitials' zero-point energies. For the deepest H's energy against the enthalpy of solution in the bulk, in 14 cases (H), rev-vdW-DF2 was off by a mean 0.11 eV (24% of their mean size), and by 21% in the changes between them, which met our mark. The first figure is 42% in RPBE, 52% in BEEF-vdW and 23% in r²SCAN+rVV10. For the face's state against the deepest, beside the enthalpy of segregation, in 15 cases (C, S, Si and H), rev-vdW-DF2 was off by a mean 0.29 eV (23% of their mean size), and by 56% in the changes between them, which missed our mark. The first figure is 25% in RPBE, 25% in BEEF-vdW and 30% in r²SCAN+rVV10. Those on a lattice site were off by 0.70 eV (50%) and 0.75 eV (79%), against measurements that we had marked beforehand as weak. For the barriers against measured ones, most of which are of diffusion in the bulk and were set beside the inner hop's, in 15 cases (C, H, N and O), rev-vdW-DF2 was off by a mean 0.24 eV (18% of their mean size), and by 34% in the changes between them, which missed our mark. The first figure is 17% in RPBE, 19% in BEEF-vdW and 19% in r²SCAN+rVV10."], "members": [{"member": "1.7 on each nm²", "note": "The top before the deep state is 0.03 eV lower with spin in rev-vdW-DF2, with a moment of 0.9 μB. Every method's energy includes that gain, and the structure wasn't relaxed with it.", "rev-vdW-DF2": 3.04, "RPBE": 3.0, "BEEF-vdW": 2.93, "r²SCAN+rVV10": 3.06}, {"member": "5.2 on each nm²", "note": "The top before the shallow state is mainly a motion of other atoms than the one that goes in, so its prefactors are rough.", "rev-vdW-DF2": 3.15, "RPBE": 3.11, "BEEF-vdW": 2.99, "r²SCAN+rVV10": 3.14}, {"member": "10.3 on each nm²", "rev-vdW-DF2": 2.42, "RPBE": 2.22, "BEEF-vdW": 2.16, "r²SCAN+rVV10": 2.55}], "agreement": {"margin": 0.05, "all methods": {"on_each_member's_sign": {"agree": 3, "disagree": 0}, "on_each_pair's_order": {"agree": 3, "disagree": 0}}, "RPBE against rev-vdW-DF2": {"on_each_member's_sign": {"agree": 3, "disagree": 0}, "on_each_pair's_order": {"agree": 3, "disagree": 0}, "mean_difference": -0.0933, "mean_absolute_difference_as_percent_of_the_mean_size": 3.3, "mean_absolute_difference_in_changes_between_members_as_percent_of_their_mean_size": 21.9}, "BEEF-vdW against rev-vdW-DF2": {"on_each_member's_sign": {"agree": 3, "disagree": 0}, "on_each_pair's_order": {"agree": 3, "disagree": 0}, "mean_difference": -0.177, "mean_absolute_difference_as_percent_of_the_mean_size": 6.2, "mean_absolute_difference_in_changes_between_members_as_percent_of_their_mean_size": 20.5}, "r²SCAN+rVV10 against rev-vdW-DF2": {"on_each_member's_sign": {"agree": 3, "disagree": 0}, "on_each_pair's_order": {"agree": 3, "disagree": 0}, "mean_difference": 0.0467, "mean_absolute_difference_as_percent_of_the_mean_size": 1.9, "mean_absolute_difference_in_changes_between_members_as_percent_of_their_mean_size": 19.2}}}]}